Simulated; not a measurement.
{"formula": "La3Al2Si4", "space_group": "C2/m", "property": "electric field gradients and quadrupole couplings", "method": {"name": "r²SCAN", "program": "dft", "known_error": "In our tests on 74 crystals, 83 quadrupole couplings of various elements lay typically 10% from the measured ones, and within 25% four times in five, though small ones can be far off."}, "notes": ["The gradients are for atoms at rest. Vzz is the tensor's principal value of largest size. A coupling is the size of eQVzz/h, for the isotope's tabulated quadrupole moment Q (Stone, IAEA, INDC(NDS)-0833, 2021). A site's number counts its element's sites in the structure's order."], "caution": "Some of these results are doubtful; see the notes after them.", "structure": {"cell": {"a": 11.457, "b": 4.219, "c": 8.487, "beta": 97.67}, "sites": [["La", "2a", 0, 0, 0], ["La", "4i", 0.3341, 0, 0.3302], ["Al", "4i", 0.3882, 0, 0.7233], ["Si", "4i", 0.0576, 0, 0.3927], ["Si", "4i", 0.2776, 0, 0.9501]], "relaxed_in": "r²SCAN", "starting_structure": "a calculated one from the Alexandria database"}, "values": {"sites": {"La1": {"Vzz_1e21_V_per_m2": 2.52, "asymmetry": 0.32, "isotope": "139La", "quadrupole_coupling_size_MHz": 12.5, "highest_NQR_line_MHz": 2.66}, "La2": {"Vzz_1e21_V_per_m2": 3.14, "asymmetry": 0.81, "isotope": "139La", "quadrupole_coupling_size_MHz": 15.6, "highest_NQR_line_MHz": 3.12}, "Al": {"Vzz_1e21_V_per_m2": -0.4, "asymmetry": 0.3, "Vzz_axis": "at 89° to its shortest bond (to Si)", "isotope": "27Al", "quadrupole_coupling_size_MHz": 1.44, "highest_NQR_line_MHz": 0.423}, "Si1": {"Vzz_1e21_V_per_m2": 1.73, "asymmetry": 0.7}, "Si2": {"Vzz_1e21_V_per_m2": 2.44, "asymmetry": 0.84}}}, "ground_state": {"method": "r²SCAN", "program": "dft", "energy_above_hull_meV_per_atom": 35, "magnetic_order": "none"}, "notes_on_the_results": {"notes": ["By Löwdin's projections, Al's p orbital along the axis of Vzz holds 0.86 electrons, and the two across it 0.70 each on average. These counts move charge from anions to cations, so they compare only between sites with like neighbours, and to about 0.03 electron. In our tests an imbalance of under 0.2 electron followed the gradient poorly.", "At La1, La2, Si1 and Si2, a coarser mesh of k-points may change the gradient by up to a quarter, or by 0.04 × 10²¹ V/m² where it is small.", "Where the asymmetry is near 1, Vzz's sign and axis say little."]}, "run_times": {"this_property": ["r²SCAN single point with electric field gradients, 2 runs (9 atoms): 11 s (960 k-points) and 27 s (1,920 k-points) on 16 vCPUs (AMD EPYC).", "r²SCAN single point (9 atoms, 480 k-points): 11 s on 16 vCPUs (AMD EPYC).", "Together these used 13 vCPU-minutes."]}}